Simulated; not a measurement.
{"formula": "CrOCl", "space_group": "Pmmn", "property": "an insulator's band gap by Slater's half-occupation idea, a semilocal stand-in for GW", "method": {"name": "the DFT-1/2 method, starting from the crystal as relaxed in r²SCAN+U+rVV10 (U = 1 eV on Cr)", "program": "VASP 6.6.1; Quantum ESPRESSO 7.5 for the free atoms' tabulated potentials", "run_in": "PBEsol-1/2", "in_general": "Ferreira, Marques and Teles's method (2008) adds to PBEsol the change in an atom's potential on losing half an electron, cut off to give the widest gap. It is self-consistent, without spin–orbit coupling. Against Tran and Blaha's measured gaps (2017), ours average 0.3 eV too wide for 32 semiconductors (at worst 1.0), and too narrow for five wide-gap oxides (0.5), seven wide-gap halides (1.0), and copper(I) oxide and halides (0.9). Quantum ESPRESSO's atomic code gives that change in the potential, and VASP the levels. Our own scripts trim the change, add it to the PAW data, choose the shells and radii, and find the band edges.", "caveats": ["The method is poor for magnets. In our tests the gaps of Fe₂O₃, MnO and NiO lay 0.6, 1.6 and 3.3 eV under the measured ones, Cr₂O₃'s wasn't widened, and CoO's and EuO's stayed closed. Both spins have the same correction here, but Doumont, Tran and Blaha (2019) did little better on the first five with one that depends on the spin. It can also err the other way: ferromagnetic GdN got a least direct gap of 1.9 eV, for a measured optical gap of 0.9 (Trodahl et al., 2007)."]}, "notes": ["The method is poor for magnets. In our tests the gaps of Fe₂O₃, MnO and NiO lay 0.6, 1.6 and 3.3 eV under the measured ones, Cr₂O₃'s wasn't widened, and CoO's and EuO's stayed closed. Both spins have the same correction here, but Doumont, Tran and Blaha (2019) did little better on the first five with one that depends on the spin. It can also err the other way: ferromagnetic GdN got a least direct gap of 1.9 eV, for a measured optical gap of 0.9 (Trodahl et al., 2007)."], "values": {"band_gap_in_PBEsol-1/2_in_eV": null, "excess_of_the_least_direct_gap_over_the_band_gap_in_PBEsol-1/2_in_eV": null}, "structure": {"origin_choice": 2, "cell": {"a": 3.19, "b": 3.858, "c": 7.706}, "sites": [["Cr", "2a", 0.25, 0.25, 0.1091], ["O", "2b", 0.25, 0.75, 0.0538], ["Cl", "2b", 0.25, 0.75, 0.6713]], "relaxed_in": "r²SCAN+U+rVV10 (U = 1 eV on Cr)", "starting_structure": "a calculated one from the Materials Project"}, "notes_on_the_results": {"notes": ["Band gap in PBEsol-1/2, by VASP, on the structure and in the magnetic order that r²SCAN+U+rVV10 gave: no value, since correcting Cr 3d doesn't widen PBEsol's gap of 0.56 eV.", "In plain PBEsol, the valence top's projection on the atoms' orbitals is 68% Cr d, 18% Cl p and 12% O p.", "The radius was scanned on a coarser k-mesh, where plain PBEsol gives a gap of 0.56 eV. With Cr 3d's potential cut off at 1.79, 2.09 and 2.45 Å, the gap is 0.43, 0.46 and 0.43 eV, so it was left out.", "Band gap in r²SCAN+U+rVV10 itself, by our DFT code in the ground state: 1.87 eV, indirect, from the zone-boundary point k = (0, 0, 0.5) to a point near k = (0.3, 0, 0.5). Here k is in the reciprocal axes of the conventional cell.", "Moments within atomic spheres in PBEsol-1/2: Cr 2.39 μB (r²SCAN+U+rVV10 has 2.46)."]}, "run_times": {"this_calculation": ["VASP, PBEsol-1/2 ground state and band-edge search, with the coarser runs that choose the correction (6 atoms, 100 k-points, spin-polarised): 3.3 min on 16 vCPUs (Intel Xeon)."]}}